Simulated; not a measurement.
{"step": "MoO(acac)2(OH)* + H* → MoO(acac)2* + H2O*", "abbreviations": {"acac": "acetylacetonate, C5H7O2"}, "face": "Mo(321)", "about": "Part of a network of reactions for the thermal atomic layer deposition of Mo on itself. The slab was cut from the crystal at rev-vdW-DF2's lattice (a = 3.149 Å), and is 8.2 Å thick, with its lowest 45% of atoms held. It has narrow (110) terraces, between close-packed steps. In rev-vdW-DF2's tests of this slab with Cl, CO and an adatom, a finer k-mesh than the energies' moved an energy of adsorption by up to 0.02 eV (0.9%), a wider cell (where the site was the same) by 0.010 eV (0.5%), and more held layers by 0.007 eV (0.4%), where the percentages are of those energies' mean size.", "method": "Plane-wave PAW DFT in our DFT code. rev-vdW-DF2 made the structures and vibrations, from starts that learned potentials proposed, and r²SCAN+rVV10, optB88-vdW and RPBE are single points on those structures. optB88-vdW is close kin to rev-vdW-DF2, so their agreement shows little, and RPBE has no dispersion, so it binds large fragments too weakly. A star marks what is adsorbed. Each fragment is alone in its cell on a clean face, where a film that grows is crowded and rough. Energies are electronic, with no zero-point energy unless they say so. The slab is Mo99, with its lowest 45 atoms held, in a cell of 1.67 nm² by 27.5 Å, with a dipole correction. Its k-mesh is 2×2 shifted for structures and 2×2 shifted for energies, which are extrapolated from a Gaussian smearing of 0.2 eV. Each energy had a search for lower electronic states. rev-vdW-DF2's also tested for a magnet, and the other methods have spin only where it found one. Wavenumbers are with the slab held still, so by the reduced mass the stretch of a bond to one of its atoms is too low, by up to about half where that atom is much the lighter. Reactants and products are each at their lowest found, and apart, from runs that aren't among those timed here. Atoms count as bonded within 1.22 times the sum of their covalent radii plus 0.1 Å, and hollows of different stacking aren't told apart.", "search": "The learned potential PET-MAD began 18 scans and 40 guesses with the bonds half made, and refined the lowest, which it also tried at 24 other places. Another learned potential climbed from 32 copies of the lowest tops. DFT tried 3 of the lowest paths, and a lower one may exist. Moves between sites and conformers are taken to be faster than the step. One calculator jumped between all these structures, which is the likely cause of any warning on its trajectory's energy.", "known_errors": ["Against 15 barriers of small molecules on Ru, Rh, Ir and NiAl, derived from measurements (three are those of functionals that match molecular beams, one of them RPBE), the mean absolute error was 0.41 eV (46% of the mean size) in rev-vdW-DF2, 0.50 (55%) in r²SCAN+rVV10, 0.35 (39%) in optB88-vdW and 0.16 (18%) in RPBE. On average rev-vdW-DF2 put the 7 from the gas 0.56 eV (77%) too low, the 5 splittings on the surface 0.29 eV (31%) too low and the 3 recombinations 0.28 eV (22%) too high. In rev-vdW-DF2, 29 differences between them of over 0.2 eV (0.87 on average) were 58% off, and 86% had the right sign. So rev-vdW-DF2 missed our pass mark (0.2 eV and 25%, with differences under 50% off and 85% right in sign). RPBE met it. Trends between faces are barely tested. No measured case had a halogen, a precursor or a large ligand, or was on Mo or a silicide.", "In all 26 whole reactions that were checked against tabulated enthalpies (of metal halides, carbonyls and RuO₄), all four methods put the way from the gaseous precursor to the film too far uphill, by a mean 1.6 to 1.9 eV a molecule (47% to 57% of the mean size). Their spread doesn't show this error, and how it's shared among the steps is unknown.", "A random 162 steps were searched again on PET-MAD alone, about three times as hard and from another seed. In rev-vdW-DF2 its top was over 0.1 eV lower (about 14% of a typical barrier) in 24, and that much higher in 11. Only 10 of the lower ones were converged saddles that lead to the products, and those were at most 0.5 eV lower.", "As a test of the program alone, VASP made r²SCAN+rVV10 single points on the same structures for 1099 steps of smaller fragments without spin. Its barriers differed from our DFT code's by a mean 0.004 eV (0.6% of their mean size), and by at most 0.03."], "outcome": "On the lowest proposed path DFT couldn't converge this step's saddle, so the barrier is only an estimate, which may be too high or too low. The top is no stationary point: DFT relaxed it with its reacting coordinates held where PET-MAD's path was highest, and with springs on any other bond within the adsorbate that was about to part. ", "reaction_energy_eV": {"rev-vdW-DF2": 0.84, "r²SCAN+rVV10": 0.85, "optB88-vdW": 0.95, "RPBE": 1.04, "range": "0.20 eV, 22% of their mean size (0.11 eV without RPBE)", "signs": "agree"}, "in_rev-vdW-DF2": {"apart": {"MoO(acac)2(OH)*": "Mo to 6 Mo; C to 1 Mo (×4); O to 2 Mo (×3); C to 2 Mo (×2); O to 1 Mo (×2); O to 3 Mo", "H*": "H to 2 Mo", "MoO(acac)2*": "Mo to 6 Mo; C to 1 Mo (×4); O to 2 Mo; C to 2 Mo (×3); O to 3 Mo (×2); O to 1 Mo (×2); H to 1 Mo", "H2O*": "O to 1 Mo"}, "at_the_top": {"bonds_to_the_slab_Å": {"Mo1–Mo(s)": [2.65, 2.67, 2.83, 3.16], "C6–Mo(s)": [2.38], "O7–Mo(s)": [2.16, 2.18], "C8–Mo(s)": [2.43], "C10–Mo(s)": [2.23], "O15–Mo(s)": [2.17, 2.22], "O21–Mo(s)": [2.23, 2.39], "O30–Mo(s)": [2.31], "O32–Mo(s)": [2.08, 2.13, 2.25]}, "own_bonds_Å": {"C2–C6": 1.51, "Mo1–O7": 2.21, "C6–O7": 1.42, "C6–C8": 1.48, "C8–C10": 1.43, "C10–C11": 1.5, "C10–O15": 1.36, "C16–C20": 1.49, "Mo1–O21": 2.22, "C20–O21": 1.35, "C20–C22": 1.39, "C22–C24": 1.41, "C24–C25": 1.5, "Mo1–O29": 2.04, "C24–O29": 1.29, "Mo1–O30": 2.28, "Mo1–O32": 2.03, "O30–H33": 1.24}, "bader_charge_e": -2.63, "bader_charges_e": {"Mo1": 1.35, "C2": 0.04, "C6": 0.26, "O7": -1.12, "C8": -0.2, "C10": 0.45, "C11": 0.03, "O15": -1.13, "C16": 0.0, "C20": 0.55, "O21": -1.18, "C22": -0.03, "C24": 0.7, "C25": 0.03, "O29": -1.13, "O30": -1.14, "O32": -1.13}, "work_function_eV": {"clean": 4.46, "with_it": 3.39}, "d_band_centre_of_the_bonded_atoms_when_clean_eV": -0.18, "largest_move_of_a_slab_atom_Å": 0.19, "wavenumbers_cm-1": "1239i 41 63 76 77 100 104 116 133 140 143 145 150 156 177 185 189 201 211 212 233 245 252 260 267 279 298 307 331 353 368 392 397 403 407 410 442 476 497 523 548 556 598 607 638 667 766 767 785 799 851 891 926 929 989 991 996 1002 1005 1007 1008 1056 1109 1154 1164 1177 1243 1261 1323 1345 1350 1351 1353 1381 1398 1400 1412 1413 1415 1419 1425 1435 1452 1529 2861 2905 2915 2916 2937 2982 2985 2988 2990 3013 3030 3032 3043 3101 3545"}}, "notes": ["Whatever has over nine atoms other than H is in a wider cell than the rest. Each energy is taken against its own cell's clean slab."], "run_times": ["a search for a fragment's poses with the learned potential PET-MAD (131 atoms): 1,703 s on 16 vCPUs (AMD EPYC).", "a search for a step's saddles with the learned potential PET-MAD (132 atoms): 2,892 s on 16 vCPUs (AMD EPYC).", "rev-vdW-DF2 search for a saddle and its ends in our DFT code, with the learned potential PET-MAD choosing the steps (132 atoms): 11,647 s on 16 vCPUs (Intel Xeon).", "rev-vdW-DF2 relaxation of a slab in our DFT code (99 atoms): 82 s on 16 vCPUs (AMD EPYC).", "rev-vdW-DF2 single point on a slab in our DFT code, with a search for lower electronic states, 3 runs (99 to 132 atoms): 55 to 963 s each on 16 vCPUs (AMD EPYC).", "r²SCAN+rVV10 single point on a slab in our DFT code, with a search for lower electronic states, 2 runs (99 to 132 atoms): 239 to 1,088 s each on 16 vCPUs (AMD EPYC, Intel Xeon).", "optB88-vdW single point on a slab in our DFT code, with a search for lower electronic states, 2 runs (99 to 132 atoms): 105 to 136 s each on 16 vCPUs (AMD EPYC).", "RPBE single point on a slab in our DFT code, with a search for lower electronic states, 2 runs (99 to 132 atoms): 40 to 81 s each on 16 vCPUs (AMD EPYC).", "searches for saddles and their ends with a learned potential, and not DFT (132 atoms): 16 s on one shared H100.", "rev-vdW-DF2 force constants of an adsorbate by finite differences in our DFT code, 6 runs (132 atoms): 1,331 to 4,047 s each on 16 vCPUs (AMD EPYC, Intel Xeon)."]}